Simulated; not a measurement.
{"step": "MoO2(NH)* → MoO2* + NH*", "face": "β-Mo₂N(001)", "about": "Part of a network of reactions for the thermal atomic layer deposition of Mo2N on itself. The slab was cut from the crystal at rev-vdW-DF2's lattice (a = 4.244, c = 7.987 Å), and is 10.3 Å thick, with its lowest 67% of atoms held and Mo and N outermost. In rev-vdW-DF2 it had the lowest surface energy of 12 endings with the film's own formula, of 8 low-index faces that aren't polar, each in its smallest cell. In rev-vdW-DF2's tests of this slab with Cl, CO and an adatom, a finer k-mesh than the energies' moved an energy of adsorption by up to 0.03 eV (1.3%), a wider cell (where the site was the same) by 0.01 eV (0.4%), and more held layers by 0.01 eV (0.6%), where the percentages are of those energies' mean size. In rev-vdW-DF2 3.5% of the bulk crystal's phonon modes are imaginary, down to 125i cm⁻¹, so it may distort, though this slab didn't. By that functional's static energies this ending would take up more N wherever the film is stable, so a lone fragment here binds to a face that would probably be partly covered. Vibrations are taken on a rigid slab, so by the reduced mass the stretch of a bond to one of its N, other than H's, can be a quarter or more too low. The film is taken to be this form of the crystal, though it may grow in another, or be amorphous.", "method": "Plane-wave PAW DFT in our DFT code. rev-vdW-DF2 made the structures and vibrations, from starts that learned potentials proposed, and r²SCAN+rVV10, optB88-vdW and RPBE are single points on those structures. optB88-vdW is close kin to rev-vdW-DF2, so their agreement shows little, and RPBE has no dispersion, so it binds large fragments too weakly. A star marks what is adsorbed. Each fragment is alone in its cell on a clean face, where a film that grows is crowded and rough. Energies are electronic, with no zero-point energy unless they say so. The slab is Mo72N36, with its lowest 72 atoms held, in a cell of 1.08 nm² by 27.5 Å, with a dipole correction. Its k-mesh is 2×2 shifted for structures and 3×3 shifted for energies, which are extrapolated from a Gaussian smearing of 0.2 eV. Each energy had a search for lower electronic states. rev-vdW-DF2's also tested for a magnet, and the other methods have spin only where it found one. Wavenumbers are with the slab held still, so by the reduced mass the stretch of a bond to one of its atoms is too low, by up to about half where that atom is much the lighter. Reactants and products are each at their lowest found, and apart, from runs that aren't among those timed here. Atoms count as bonded within 1.22 times the sum of their covalent radii plus 0.1 Å, and hollows of different stacking aren't told apart.", "search": "The learned potential PET-MAD began 18 scans and 40 guesses with the bonds half made, and refined the lowest, which it also tried at 24 other places. Another learned potential climbed from 32 copies of the lowest tops. DFT tried 2 of the lowest paths, and a lower one may exist. Moves between sites and conformers are taken to be faster than the step. One calculator jumped between all these structures, which is the likely cause of any warning on its trajectory's energy.", "known_errors": ["Against 15 barriers of small molecules on Ru, Rh, Ir and NiAl, derived from measurements (three are those of functionals that match molecular beams, one of them RPBE), the mean absolute error was 0.41 eV (46% of the mean size) in rev-vdW-DF2, 0.50 (55%) in r²SCAN+rVV10, 0.35 (39%) in optB88-vdW and 0.16 (18%) in RPBE. On average rev-vdW-DF2 put the 7 from the gas 0.56 eV (77%) too low, the 5 splittings on the surface 0.29 eV (31%) too low and the 3 recombinations 0.28 eV (22%) too high. In rev-vdW-DF2, 29 differences between them of over 0.2 eV (0.87 on average) were 58% off, and 86% had the right sign. So rev-vdW-DF2 missed our pass mark (0.2 eV and 25%, with differences under 50% off and 85% right in sign). RPBE met it. Trends between faces are barely tested. No measured case had a halogen, a precursor or a large ligand, or was on Mo or a silicide.", "In all 26 whole reactions that were checked against tabulated enthalpies (of metal halides, carbonyls and RuO₄), all four methods put the way from the gaseous precursor to the film too far uphill, by a mean 1.6 to 1.9 eV a molecule (47% to 57% of the mean size). Their spread doesn't show this error, and how it's shared among the steps is unknown.", "A random 162 steps were searched again on PET-MAD alone, about three times as hard and from another seed. In rev-vdW-DF2 its top was over 0.1 eV lower (about 14% of a typical barrier) in 24, and that much higher in 11. Only 10 of the lower ones were converged saddles that lead to the products, and those were at most 0.5 eV lower.", "As a test of the program alone, VASP made r²SCAN+rVV10 single points on the same structures for 1099 steps of smaller fragments without spin. Its barriers differed from our DFT code's by a mean 0.004 eV (0.6% of their mean size), and by at most 0.03."], "outcome": "The top is a saddle that was converged on DFT's forces, with a negative curvature along its mode. DFT relaxations from its two sides gave the structures before and after it. Those could stop at 0.05 eV/Å, so either may be a shelf and no true minimum.", "top_above_the_reactants_eV": {"rev-vdW-DF2": 0.95, "r²SCAN+rVV10": 1.02, "optB88-vdW": 0.9, "RPBE": 1.04, "range": "0.14 eV, 14% of their mean size (0.12 eV without RPBE)"}, "reaction_energy_eV": {"rev-vdW-DF2": -0.44, "r²SCAN+rVV10": -0.33, "optB88-vdW": -0.39, "RPBE": -0.25, "range": "0.19 eV, 54% of their mean size (0.11 eV without RPBE)", "signs": "agree"}, "rates": {"about": "By transition-state theory, at kT/h over the highest in free energy of the top and the two sides, with no tunnelling, diffusion or count of equivalent paths. Where two fragments meet, a constant is per site, and is to be multiplied by both coverages. The adsorbate's atoms vibrate harmonically on a rigid slab, with imaginary modes and those under 50 cm⁻¹ raised to that, which understates the entropy of what is loosely bound.", "°C": [200, 300, 400], "forward": {"rev-vdW-DF2_zero_point_change_to_the_top_eV": -0.03, "rev-vdW-DF2_prefactor_over_the_top_at_300_°C_per_s": "6.2e+12", "log10_rate_constant_per_s": {"rev-vdW-DF2": [3.0, 4.7, 6.0], "r²SCAN+rVV10": [2.3, 4.1, 5.4], "optB88-vdW": [3.5, 5.2, 6.3], "RPBE": [2.1, 4.0, 5.3], "range": [1.4, 1.2, 1.0], "range_without_RPBE": [1.2, 1.1, 0.9]}}, "backward": {"rev-vdW-DF2_zero_point_change_to_the_top_eV": -0.02, "rev-vdW-DF2_prefactor_over_the_top_at_300_°C_per_s": "8.1e+12", "log10_rate_constant_per_s": {"rev-vdW-DF2": [-1.7, 0.9, 2.7], "r²SCAN+rVV10": [-1.2, 1.3, 3.1], "optB88-vdW": [-0.6, 1.8, 3.5], "RPBE": [-0.6, 1.8, 3.5], "range": [1.1, 0.9, 0.8], "range_without_RPBE": [1.1, 0.9, 0.8]}}}, "in_rev-vdW-DF2": {"apart": {"MoO2(NH)*": "Mo to 4 Mo; N to 1 Mo; O to 1 Mo (×2)", "MoO2*": "Mo to 4 Mo; O to 1 Mo (×2)", "NH*": "N to 4 Mo"}, "along_the_path": {"before": {"eV_against_the_top_on_the_structures_mesh": -0.8, "parting_Mo1–N2_Å": 1.9, "bonded": "Mo to 4 Mo; N to 1 Mo; O to 1 Mo (×2)"}, "top": {"eV_against_the_top_on_the_structures_mesh": 0.0, "parting_Mo1–N2_Å": 2.79, "bonded": "Mo to 3 Mo; N to 2 Mo; O to 1 Mo (×2)"}, "after": {"eV_against_the_top_on_the_structures_mesh": -1.07, "parting_Mo1–N2_Å": 3.88, "bonded": "Mo to 4 Mo; N to 4 Mo; O to 1 Mo (×2)"}}, "at_the_top": {"bonds_to_the_slab_Å": {"Mo1–Mo(s)": [2.4, 2.8, 2.86], "N2–Mo(s)": [2.06, 2.11], "O4–Mo(s)": [2.0], "O5–Mo(s)": [2.05]}, "own_bonds_Å": {"N2–H3": 1.03, "Mo1–O4": 1.86, "Mo1–O5": 1.84}, "bader_charge_e": -1.62, "bader_charges_e": {"Mo1": 1.26, "N2": -1.18, "H3": 0.33, "O4": -1.01, "O5": -1.02}, "work_function_eV": {"clean": 4.15, "with_it": 4.37}, "d_band_centre_of_the_bonded_atoms_when_clean_eV": -0.32, "largest_move_of_a_slab_atom_Å": 0.36, "wavenumbers_cm-1": "142i 112 151 181 204 240 264 385 423 495 573 661 686 808 3321", "structure_Å": "Mo1 0.00 0.00 1.67; N2 2.36 1.44 1.25; H3 2.27 2.25 1.87; O4 0.79 -1.68 1.82; O5 -1.69 0.70 1.86; Mo(s) 0.95 1.03 -0.27; Mo(s) -1.99 0.94 -0.15; Mo(s) 0.76 -1.98 -0.15; Mo(s) 3.82 1.14 -0.18"}}, "run_times": ["a search for a fragment's poses with the learned potential PET-MAD (113 atoms): 797 s on 16 vCPUs (AMD EPYC).", "a search for a step's saddles with the learned potential PET-MAD (113 atoms): 1,827 s on 16 vCPUs (Intel Xeon).", "rev-vdW-DF2 search for a saddle and its ends in our DFT code, with the learned potential PET-MAD choosing the steps (113 atoms): 1,328 s on 16 vCPUs (AMD EPYC).", "rev-vdW-DF2 relaxation of a slab in our DFT code (108 atoms): 56 s on 16 vCPUs (AMD EPYC).", "rev-vdW-DF2 single point on a slab in our DFT code, with a search for lower electronic states, 3 runs (108 to 113 atoms): 31 to 1,487 s each on 16 vCPUs (AMD EPYC, Intel Xeon).", "r²SCAN+rVV10 single point on a slab in our DFT code, with a search for lower electronic states, 2 runs (108 to 113 atoms): 227 to 338 s each on 16 vCPUs (AMD EPYC, Intel Xeon).", "optB88-vdW single point on a slab in our DFT code, with a search for lower electronic states, 2 runs (108 to 113 atoms): 95 to 147 s each on 16 vCPUs (Intel Xeon).", "RPBE single point on a slab in our DFT code, with a search for lower electronic states, 2 runs (108 to 113 atoms): 58 to 122 s each on 16 vCPUs (AMD EPYC, Intel Xeon).", "searches for saddles and their ends with a learned potential, and not DFT (113 atoms): 30 s on one shared H100.", "rev-vdW-DF2 force constants of an adsorbate by finite differences in our DFT code (113 atoms): 536 s on 16 vCPUs (AMD EPYC)."]}